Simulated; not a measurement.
{"formula": "Y2Ti2O5Te2", "space_group": "I4/mmm", "property": "relaxed structure and formation energy", "method": {"name": "r²SCAN+rVV10", "program": "dft", "known_error": "On layered crystals in our tests, it missed measured formation enthalpies by 0.08 eV per atom and volumes by 1.9% on average. Its competing phases and elements may have used any of our builds. Put on one zero, their energies agreed within 0.13 meV per atom in nine of ten, but about one magnetic run in fifty ended in another state."}, "notes": ["A learned potential took the relaxation's first steps, and DFT finished it. No distortion of lower symmetry was looked for, except any that an order of spins or orbitals brings, so the crystal may be unstable against one.", "The values with spin–orbit coupling rest on a further run, with no atom moved. All the others leave it out.", "The hull is built from a list of measured and predicted phases of these elements, in the same method. Most of those were relaxed by a learned potential and then loosely by DFT, which in a few left the potential's cell as it was.", "In our tests the cohesive energies of 22 transition metals missed by 0.4 eV per atom on average, and a compound carries its elements' errors in proportion.", "A label such as O1 counts that element's sites, in the structure's order.", "Our list of phases has no other structure of this formula, so none was compared."], "caution": "Some of these results are doubtful; see the notes after them.", "values": {"formation_energy_eV_per_atom": -2.957, "energy_above_hull_meV_per_atom": 56, "cohesive_energy_eV_per_atom": 6.39, "band_gap_eV": 0.0, "states_at_fermi_level_per_eV_per_atom": 0.17, "unenhanced_sommerfeld_coefficient_mJ_per_K2_per_mol_of_atoms": 0.4, "density_g_per_cm3": 5.14, "volume_Å3_per_atom": 17.87, "magnetic_order": "none", "formation_energy_with_spin_orbit_eV_per_atom": -2.955, "band_gap_with_spin_orbit_eV": 0.0, "states_at_fermi_level_with_spin_orbit_per_eV_per_atom": 0.17, "dimensions_of_bonding": 2, "is_polar": false, "nearest_neighbours_Å": {"Ti–O": 1.8, "Y–O": 2.39, "Y–Te": 3.1}, "neighbours": {"Y": "4 O at 2.39 Å and 4 Te at 3.10 Å [YO₄Te₄ square antiprism]", "Ti": "5 O (1 at 1.80 and 4 at 1.97 Å), 4 Y at 3.29 Å and 1 Te at 3.36 Å", "O1": "2 Ti at 1.80 Å (180° apart)", "O2": "2 Ti at 1.97 Å (154° apart) and 2 Y at 2.39 Å", "Te": "4 Y at 3.10 Å and 1 Ti at 3.36 Å"}, "shortest_distances_of_other_pairs_Å": {"Ti–Ti": 3.59, "Y–Y": 3.83}, "lowest_mixture_of_other_formulas": [{"formula": "Y2Ti2O7", "space_group": "P2_1", "share_of_atoms": 0.6, "formation_energy_eV_per_atom": -3.718, "structure_is_by_analogy": true}, {"formula": "TiTe2", "space_group": "P-3m1", "share_of_atoms": 0.218, "formation_energy_eV_per_atom": -0.831}, {"formula": "Y2O2Te", "space_group": "I4/mmm", "share_of_atoms": 0.182, "formation_energy_eV_per_atom": -3.304, "structure_is_from": "the Materials Project"}], "energy_above_that_mixture_meV_per_atom": 56}, "structure": {"cell": {"a": 3.832, "c": 26.764}, "sites": [["Y", "4e", 0, 0, 0.3633], ["Ti", "4e", 0, 0, 0.0671], ["O", "2a", 0, 0, 0], ["O", "8g", 0, 0.5, 0.0836], ["Te", "4e", 0, 0, 0.1928]], "relaxed_in": "r²SCAN+rVV10", "before_relaxation": {"source": "a calculated one from the Alexandria database", "space_group": "I4/mmm", "cell": {"a": 3.864, "c": 27.555}, "sites": [["Y", "4e", 0, 0, 0.366], ["Ti", "4e", 0, 0, 0.0659], ["O", "2a", 0, 0, 0], ["O", "8g", 0, 0.5, 0.0823], ["Te", "4e", 0, 0, 0.1901]]}}, "notes_on_the_results": {"notes": ["The states at the Fermi level are averaged over about 0.1 eV. Its bands overlap so little that this average may be what gives it most of them, so they and the Sommerfeld coefficient are only rough.", "Through its 4 O and 4 Te, Y shares faces with 4 Y and 4 Ti, and corners with 4 Y. Through its 5 O and 1 Te, Ti shares faces with 4 Y, and corners with 5 Ti (Ti–O–Ti 154 to 180°).", "The strongest bonds, judged by their lengths, form layers, and the shortest contact between those is Te–Te at 4.09 Å.", "The formation energy is relative to hcp Y (ferromagnetic in r²SCAN+rVV10, unlike the real metal; the moments lower that metal by about 40 meV per Y atom), ω-Ti (lower in r²SCAN+rVV10 than its usual form), O₂ molecules and trigonal Te.", "The Y₂Ti₂O₇ in the mixture lies 9 meV per atom below a measured form, which is in space group Fd-3m (COD 4030878).", "No lower state came from starting with parallel or opposed spins.", "It has no gap, as the valence and conduction bands overlap, by at least 0.14 eV.", "With spin–orbit coupling it has no gap, as the valence and conduction bands overlap by at least 0.18 eV. Without it there is none, as they overlap by at least 0.14 eV. The two overlaps come from different k-points, so a change in them needn't all be the coupling's.", "Its bands, in r²SCAN+rVV10, touch or overlap only slightly, and that functional can close a real gap."]}, "run_times": {"relaxation_and_ground_state": ["The learned potential PET-MAD, first guess at the structure, which DFT may not use (11 atoms): 13 s on 4 vCPUs (AMD EPYC).", "r²SCAN+rVV10 single point, 6 runs (11 atoms): from 10 s (128 k-points, light settings) to 21 s (128 k-points, spin-polarised, light settings) on 4 vCPUs (AMD EPYC), summing to 90 s.", "r²SCAN+rVV10 single point, 4 runs (22 atoms, spin-polarised, light settings): from 13 s (64 k-points) to 30 s (100 k-points) on 16 vCPUs (AMD EPYC), summing to 71 s.", "r²SCAN+rVV10 relaxation, 2 runs (11 atoms): 10 s (484 k-points, 3 steps) and 12 s (200 k-points, 7 steps) on 16 vCPUs (AMD EPYC).", "r²SCAN+rVV10 single point with band energies, 3 runs (11 atoms, 200 k-points): from 5 s (bands at 60 k-points) to 14 s (bands at 372 k-points) on 16 vCPUs (AMD EPYC), summing to 30 s.", "r²SCAN+rVV10 single point with band energies (11 atoms, 200 k-points, bands at 39 k-points): 12 s on 4 vCPUs (AMD EPYC).", "r²SCAN+rVV10 single point with density of states (11 atoms, 144 k-points, 1,152-point k-mesh for the density of states): 9 s on 16 vCPUs (AMD EPYC).", "r²SCAN+rVV10+SOC single point with density of states (11 atoms, 144 k-points, 1,152-point k-mesh for the density of states): 21 s on 16 vCPUs (AMD EPYC).", "r²SCAN+rVV10+SOC single point with band energies (11 atoms, 144 k-points, bands at 13 k-points): 10 s on 16 vCPUs (AMD EPYC).", "Together these used 51 vCPU-minutes."]}}